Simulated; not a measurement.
{"subject": "Diffusion of one Sb adatom at an A step (with a square microfacet) of Ir(111)", "series": ["Adatoms at an A step (with a square microfacet) of Ir(111), in which the adatom changes", "Sb adatoms at an A step (with a square microfacet) of metals' close-packed faces, in which the substrate's metal changes"], "substrate": "The cell has Ir₈₀ and one adatom, in 10.84 × 11.18 Å at 90°, and is 24.3 Å high. It was cut from the fcc crystal (a = 3.834 Å in r²SCAN+rVV10), with close-packed rows along x, and its lowest 40 atoms are held. The slab is the vicinal (3 2 2) face, whose straight steps have no kinks and lie only four or five rows apart. The clean slab was relaxed in each semilocal method, also from one random shake, which found nothing lower by over 0.02 eV. No other reconstruction was tried, whatever the real face does.", "method": {"r²SCAN+rVV10": "Plane-wave PAW in the DFT code, with a cutoff of 570 eV (the middle of a smooth one), 3 × 3 k-points centred on Γ, Gaussian smearing of 0.15 eV extrapolated to zero, and a dipole correction. Sites and saddles were run without spin, unless a test of each found a lower magnetic state. Each site and saddle is converged to 0.03 eV/Å on DFT's own forces, and each saddle's DFT curvature along its path is negative or nearly zero, unless a doubt says otherwise. Forces had an SCF tolerance of 1e-6 eV an atom, which is looser than the default. Each energy had the default, and the program's search for lower electronic states.", "PBEsol": "Converged in the same way at its own lattice constant (-0.1%), with a cutoff of 420 eV. Its points began at r²SCAN+rVV10's, and it had no search of its own for other sites or paths.", "RPBE": "Converged in the same way at its own lattice constant (+1.4%), with a cutoff of 420 eV. Its points began at r²SCAN+rVV10's, and it had no search of its own for other sites or paths.", "search": "The learned potential PET-MAD-S v1.6.0 and then PET-OMAD-S v1.0.0, corrected to this case's 36 r²SCAN+rVV10 points, proposed the structures. From 18 unlike places it found 9 sites and traced 7 paths between sites, and 3 exchanges with one surface atom, of which DFT followed the lowest if it came within about 0.6 eV of the hops. Every energy here is DFT's, but which sites a saddle joins, and the stability of each point in other directions, rest on that corrected potential. An exchange that DFT didn't follow can still end far below the adatom's lowest site.", "left_out": "The energies have no zero-point or thermal part, and no spin–orbit coupling. The cell is neutral, and the surface has no defects but those named."}, "known_errors": ["Against 5 measured barriers along steps, r²SCAN+rVV10's median error is 35% (0.27 eV), and against 10 measured Ehrlich–Schwoebel barriers it is 0.15 eV (120% of their mean size), with 0.68 eV the worst. PBEsol's are 39% and 136%, and RPBE's 30% and 98%. Always guessing the median measured value would err by 18% and 0.05 eV (44%), so both miss our marks. It was noticed afterwards that one measured descent probably counts from a trap at the step's brink. Counted so, r²SCAN+rVV10's median error falls to 0.10 eV (85%), which still misses. Real steps have kinks, at which descent can be easier. On flat faces, mostly of metals, r²SCAN+rVV10's barriers have a median error of 26% against 87 measurements, which misses our mark of 20%.", "Against 26 measured adsorption energies of metal atoms, nearly all on metals, r²SCAN+rVV10's median error is 26% (0.53 eV; always guessing the measured median gives 15%), and it binds too strongly in 21. That misses our mark of 10%.", "A harder search from other starts, begun on another potential, was made for 7 random cases of this sort (1 slower one had not ended, and may do worse). It changed none of 27 barriers by over 0.03 eV, and 1 more had a value in only one of the searches. Rearranged structures are only met by chance, and it met one over 0.1 eV below the usual search's lowest in none of those cases.", "In 4 random cases at steps, one more layer with a finer k-mesh and more vacuum changed barriers by a mean of 0.02 eV (4% of their mean size) and at most 0.05 eV, and adsorption energies by a mean of 0.01 eV (1% or less of their mean size) and at most 0.01 eV. It changed one case's Ehrlich–Schwoebel barriers by more, from +0.09 to -0.06 eV by a hop, and from -0.07 to -0.16 by exchange. Wider terraces weren't tried. "], "meanings": "An adsorption energy is from the clean slab and the free atom, and is negative where the atom binds. The terrace's hop runs along the step, between the first and second rows behind the edge's own. A barrier for descending counts from the lowest site at the brink, or from the terrace's if the brink has none. An Ehrlich–Schwoebel barrier is the descent's saddle less that of the terrace's hop. In an exchange the adatom takes the place of an atom of the edge, and pushes it out to the step's foot. Exchange on the terrace and along the foot isn't covered, though on some (100) faces it is the terrace's easier move.", "energies_eV": {"barrier for hopping on the terrace": {"r²SCAN+rVV10": 0.352, "PBEsol": 0.321, "RPBE": 0.308}, "barrier for hopping along the step's foot": {"r²SCAN+rVV10": 0.745, "PBEsol": 0.728, "RPBE": 0.679}, "barrier for descending by a hop": {"r²SCAN+rVV10": 0.235, "PBEsol": 0.241, "RPBE": 0.181}, "Ehrlich–Schwoebel barrier, by a hop": {"r²SCAN+rVV10": -0.13, "PBEsol": -0.136, "RPBE": -0.183}, "energy at the step's foot, from the terrace": {"r²SCAN+rVV10": -1.064, "PBEsol": -1.098, "RPBE": -0.875}, "adsorption energy at the step's foot": {"r²SCAN+rVV10": -5.9, "PBEsol": -6.07, "RPBE": -4.879}}, "agreement_between_methods": ["The barrier for hopping along the step's foot spans 0.066 eV among these 3 methods, or 9% of their mean size.", "The adsorption energy at the step's foot spans 1.191 eV among these 3 methods, or 21% of their mean size.", "They agree on the sign of each energy that more than one of them gives."], "rates_per_second": {"about": "At 25, 100, 250 and 400 °C, for crossing one copy of that saddle from the site that its barrier counts from, by transition-state theory with no tunnelling or recrossing. Every method takes r²SCAN+rVV10's prefactors, which treat the adatom alone, on a held slab, as a quantum harmonic oscillator. The prefactors haven't been checked against measurements, and an error of 0.1 eV in a barrier changes a rate 49-fold at 25 °C and 5.6-fold at 400 °C.", "hopping on the terrace": {"prefactor": "2.3e12, 2.3e12, 2.3e12, 2.3e12 (from vibrations of 2.8, 2.8 and 5.9 THz at the site, and 3.5 and 5.8 THz across the saddle)", "r²SCAN+rVV10": "2.6e6, 4.0e7, 9.3e8, 5.3e9", "PBEsol": "8.6e6, 1.1e8, 1.8e9, 9.0e9", "RPBE": "1.4e7, 1.6e8, 2.5e9, 1.1e10", "fastest_over_slowest": "5.5, 3.9, 2.7, 2.1"}, "hopping along the step's foot": {"prefactor": "3.1e12, 3.1e12, 3.1e12, 3.1e12 (from vibrations of 2.9, 3.2 and 4.7 THz at the site, and 2.8 and 5.1 THz across the saddle)", "r²SCAN+rVV10": "7.9e-1, 2.7e2, 2.0e5, 8.1e6", "PBEsol": "1.5e0, 4.5e2, 3.0e5, 1.1e7", "RPBE": "1.0e1, 2.1e3, 8.8e5, 2.5e7", "fastest_over_slowest": "13, 7.8, 4.3, 3.1"}, "descending by a hop": {"prefactor": "2.0e12, 2.0e12, 2.0e12, 2.0e12 (from vibrations of 2.4, 2.8 and 5.8 THz at the site, and 3.3 and 5.9 THz across the saddle)", "r²SCAN+rVV10": "2.1e8, 1.3e9, 1.1e10, 3.4e10", "PBEsol": "1.6e8, 1.1e9, 9.3e9, 3.1e10", "RPBE": "1.7e9, 7.0e9, 3.5e10, 8.6e10", "fastest_over_slowest": "10, 6.5, 3.8, 2.8"}}, "sites_and_saddles_in_r²SCAN+rVV10": {"terrace site": {"nearest_neighbours_A": "3 Ir at 2.61", "distance_beyond_the_edge's_row_A": -3.79, "height_over_the_edge's_row_A": 2.17, "most_displaced_atom_of_the_slab": "Ir, by 0.09 Å", "adatom's_Bader_charge_e": 0.6, "adatom's_Hirshfeld_moment_muB": 0.0, "change_in_the_work_function_eV": -0.3, "atoms_around_the_adatom_A": "Sb 0.00 0.00 0.00; Ir -1.39 0.37 -2.18; Ir 1.39 0.37 -2.18; Ir 0.00 -1.98 -1.71; Ir -2.74 -1.96 -1.78; Ir 2.74 -1.96 -1.78; Ir 0.00 2.69 -2.70"}, "saddle on the terrace": {"energy_over_the_terrace_site_eV": 0.352, "nearest_neighbours_A": "2 Ir at 2.55", "distance_beyond_the_edge's_row_A": -3.39, "height_over_the_edge's_row_A": 2.18, "most_displaced_atom_of_the_slab": "Ir, by 0.10 Å", "adatom's_Bader_charge_e": 0.58, "adatom's_Hirshfeld_moment_muB": 0.0, "change_in_the_work_function_eV": -0.33, "adatom's_rough_share_of_the_motion_along_the_path": 0.93, "atoms_around_the_adatom_A": "Sb 0.00 0.00 0.00; Ir 0.74 -1.62 -1.83; Ir -0.70 0.82 -2.31; Ir -2.03 -1.54 -1.80; Ir 2.04 0.74 -2.27; Ir -0.68 -3.79 -1.47; Ir -3.40 0.74 -2.32"}, "site at the brink": {"energy_over_the_terrace_site_eV": -0.013, "nearest_neighbours_A": "2 Ir at 2.60, 1 Ir at 2.65", "distance_beyond_the_edge's_row_A": -0.55, "height_over_the_edge's_row_A": 2.13, "most_displaced_atom_of_the_slab": "Ir, by 0.09 Å", "adatom's_Bader_charge_e": 0.52, "adatom's_Hirshfeld_moment_muB": 0.0, "change_in_the_work_function_eV": -0.24, "atoms_around_the_adatom_A": "Sb 0.00 0.00 0.00; Ir -1.41 -1.01 -1.93; Ir 1.41 -1.01 -1.93; Ir 0.00 1.29 -2.32; Ir 2.74 1.26 -2.39; Ir -2.74 1.26 -2.39"}, "saddle of the descent by a hop": {"energy_over_the_terrace_site_eV": 0.222, "nearest_neighbours_A": "2 Ir at 2.52", "distance_beyond_the_edge's_row_A": 0.39, "height_over_the_edge's_row_A": 2.12, "most_displaced_atom_of_the_slab": "Ir, by 0.08 Å", "adatom's_Bader_charge_e": 0.5, "adatom's_Hirshfeld_moment_muB": 0.0, "change_in_the_work_function_eV": -0.33, "adatom's_rough_share_of_the_motion_along_the_path": 0.97, "atoms_around_the_adatom_A": "Sb 0.00 0.00 0.00; Ir -1.40 -0.06 -2.10; Ir 1.40 -0.06 -2.10; Ir 0.00 2.19 -2.54; Ir -2.72 2.16 -2.57; Ir 2.72 2.16 -2.57; Ir 0.00 0.14 -4.35"}, "site at the step's foot": {"energy_over_the_terrace_site_eV": -1.064, "nearest_neighbours_A": "4 Ir at 2.73, 1 Ir at 2.85", "distance_beyond_the_edge's_row_A": 2.36, "height_over_the_edge's_row_A": 0.19, "most_displaced_atom_of_the_slab": "Ir, by 0.07 Å", "adatom's_Bader_charge_e": 0.57, "adatom's_Hirshfeld_moment_muB": 0.0, "change_in_the_work_function_eV": -0.16, "atoms_around_the_adatom_A": "Sb 0.00 0.00 0.00; Ir -1.39 0.17 -2.34; Ir 1.39 0.17 -2.34; Ir -1.37 2.28 -0.63; Ir 1.37 2.28 -0.63; Ir 0.00 -2.12 -1.91; Ir 0.00 2.47 -2.87; Ir -2.73 -2.11 -1.97; Ir 2.73 -2.11 -1.97"}, "saddle along the step's foot": {"energy_over_the_terrace_site_eV": -0.318, "nearest_neighbours_A": "1 Ir at 2.58, 1 Ir at 2.70, 1 Ir at 2.82, 1 Ir at 3.04", "distance_beyond_the_edge's_row_A": 2.86, "height_over_the_edge's_row_A": 0.11, "most_displaced_atom_of_the_slab": "Ir, by 0.14 Å", "adatom's_Bader_charge_e": 0.58, "adatom's_Hirshfeld_moment_muB": 0.0, "change_in_the_work_function_eV": -0.17, "adatom's_rough_share_of_the_motion_along_the_path": 0.97, "atoms_around_the_adatom_A": "Sb 0.00 0.00 0.00; Ir 0.40 0.71 -2.45; Ir -1.01 -1.61 -1.91; Ir 0.37 2.72 -0.65; Ir 1.73 -1.60 -1.91; Ir -2.37 0.68 -2.33; Ir -2.35 2.75 -0.66; Ir 3.11 0.67 -2.33"}}, "clean_surface": {"work_function_eV": {"r²SCAN+rVV10": 5.49, "PBEsol": 5.48, "RPBE": 5.22}}, "free_atom": {"moment_muB": {"r²SCAN+rVV10": 3.0, "PBEsol": 3.0, "RPBE": 3.0}}, "run_times": ["r²SCAN+rVV10 relaxation of a bulk metal in the DFT code (1 atoms): 12 s on 8 vCPUs (AMD EPYC).", "r²SCAN+rVV10 relaxation of a clean slab (80 atoms): 1,100 s on 16 vCPUs (AMD EPYC).", "search for sites and paths on the learned potential PET-MAD-S v1.6.0 (81 atoms): 430 s on 8 vCPUs (AMD EPYC).", "r²SCAN+rVV10 single points that steer the search in the DFT code, 4 runs (81 atoms): 11 to 22 s each on one H100.", "search for sites and paths on the learned potential PET-OMAD-S v1.0.0, corrected to the DFT points so far, 4 runs (81 atoms): 88 to 330 s each on 8 vCPUs (AMD EPYC, Intel Xeon).", "r²SCAN+rVV10 points that settle a minimum, and its search for lower states, in the DFT code, 3 runs (81 atoms): 64 to 78 s each on one H100.", "r²SCAN+rVV10 points that settle a saddle, and its search for lower states, in the DFT code, 5 runs (81 atoms): 70 to 182 s each on one H100.", "r²SCAN+rVV10 single point of a clean slab, with the search for lower states, in the DFT code (80 atoms): 826 s on 16 vCPUs (AMD EPYC).", "r²SCAN+rVV10 states of a free atom in the DFT code (1 atoms): 58 s on 8 vCPUs (AMD EPYC).", "r²SCAN+rVV10 single points for the adatom's vibrations in the DFT code, 6 runs (81 atoms): 27 to 32 s each on one H100.", "PBEsol relaxation of a bulk metal in the DFT code (1 atoms): 8 s on 8 vCPUs (AMD EPYC).", "PBEsol relaxation of a clean slab, 2 runs (80 atoms): 39 to 290 s each on 16 vCPUs (AMD EPYC).", "PBEsol single point of a clean slab, with the search for lower states, in the DFT code (80 atoms): 305 s on 16 vCPUs (AMD EPYC).", "PBEsol states of a free atom in the DFT code (1 atoms): 12 s on 8 vCPUs (AMD EPYC).", "PBEsol points that settle a minimum, and its search for lower states, in the DFT code, 3 runs (81 atoms): 29 to 32 s each on one H100.", "PBEsol points that settle a saddle, and its search for lower states, in the DFT code, 3 runs (81 atoms): 31 to 39 s each on one H100.", "RPBE relaxation of a bulk metal in the DFT code (1 atoms): 9 s on 8 vCPUs (AMD EPYC).", "RPBE relaxation of a clean slab, 2 runs (80 atoms): 39 to 423 s each on 16 vCPUs (AMD EPYC).", "RPBE single point of a clean slab, with the search for lower states, in the DFT code (80 atoms): 300 s on 16 vCPUs (AMD EPYC).", "RPBE states of a free atom in the DFT code (1 atoms): 14 s on 8 vCPUs (AMD EPYC).", "RPBE points that settle a minimum, and its search for lower states, in the DFT code, 3 runs (81 atoms): 27 to 28 s each on one H100.", "RPBE points that settle a saddle, and its search for lower states, in the DFT code, 3 runs (81 atoms): 32 to 35 s each on one H100."]}